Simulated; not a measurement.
{"material": "A free film of tetragonal (P4₂/nmc) HfO2 with (112) faces, 8 layers of cations thick, at its crystal's own lattice, with 1 × (HF taken up) on each face of the cell", "series": ["A free film of tetragonal (P4₂/nmc) HfO2 with (112) faces, 8 layers of cations thick, at its crystal's own lattice, with both faces ended alike. What changes is the ending.", "A free film of HfO2 with faces that come from the fluorite cube's {110}, 8 layers of cations thick, at its crystal's own lattice, with 1 × (HF taken up) on each face of the cell. What changes is the phase and its face.", "A free film of a compound in the phase tetragonal (P4₂/nmc) with (112) faces, 8 layers of cations thick, at its crystal's own lattice, with 1 × (HF taken up) on each face of the cell. What changes is the compound.", "A free film of tetragonal (P4₂/nmc) HfO2 with (112) faces, 8 layers of cations thick, at its crystal's own lattice, with n × (HF taken up) on each face of the cell. What changes is the number n."], "method": "Plane-wave PAW DFT in VASP 6.6.1, with static nuclei and a 600 eV cutoff, on a neutral periodic film of Hf16O32H2F2 with 14 Å of vacuum and a dipole correction. It was cut from the crystal's r²SCAN+rVV10 structure (indexed on a cell of 3.565, 3.565 and 5.157 Å at 90.0°, 90.0° and 90.0°), with a face of 5.042 × 7.212 Å at 90.0°. Energies are on a 2×1 k-mesh that is shifted off Γ. Levels are on a 2×2 one with Γ, which can miss a band's edge, and so are HSE06's energies, as differences from r²SCAN+rVV10's. One-shot HSE06 is HSE06's energy and levels on r²SCAN+rVV10's orbitals, without self-consistency. There is no vibrational energy, substrate or electrode. The learned potential PET-MAD, with an electrostatic term of ours, relaxed 423 arrangements of a face on 1 cut of the crystal, with the inside held, and then 48 whole films. It also relaxed 7 starts made from the forms that like films take at another thickness or strain, in a smaller cell or in a like compound. This film comes from such a start. With steps from PET-MAD, r²SCAN+rVV10 relaxed 5 structures, and this is the lowest that keeps the phase. The others ended +0.04, +0.08, -0.69 and -0.94 eV from it. No larger cell was searched, and no other phase unless this film or a like one fell into it. Every atom was free, with no symmetry. The other functionals' values are single points on that structure and on its crystal's. By our own marks, a film keeps its phase if at most a twentieth of its middle layers' bonds break, as few are new, and as vectors they lie within 0.3 Å of the crystal's on average, and keep 40% of the differences between their lengths. A bond that moves by over 1.2 Å counts as broken.", "known_errors": ["We have no measured energy for this sort of ending.", "The crystals' ionisation energies in HSE06, one-shot or self-consistent, against 9 from photoemission on oxides and GaN: 7% off on average (our mark is 10%), and 3 are too large in size; the changes between them are 71% off (mark 50%), and 24 of 27 go the right way. This missed our marks.", "A search with twice the effort, from another seed, found a lower form, by over 0.02 J/m², in 3 of 34 films with an ending or moved ions that keep their phase. The largest gain was 0.09 J/m², or 8% of their mean surface energy.", "The records give the forms so found, but a film with no such start may have missed as much.", "With hydrogen on the faces, the levels depend on which of several nearly tied arrangements is lowest. In 33 of our first 94 watered films with several forms, those within 0.1 eV of each other differed by over 0.5 eV in the vacuum's step, and by up to 1.9 eV, or 30% of an ionisation energy.", "In PBEsol, Quantum ESPRESSO's energies for each area differ from VASP's by 1.1% on average, in 82 of our bare films.", "On average over the 348 of our bare HfO2 films that had both, one-shot HSE06 differs from self-consistent HSE06 by 0.3% in the energy for each area, +0.05 eV (+0.6%) in the ionisation energy and +0.13 eV (+2.5%) in the gap.", "Another code, our DFT code, with its own PAW files, puts the polar, antipolar and tetragonal crystals' r²SCAN+rVV10 energies over the monoclinic's within 2.1 meV per cation of VASP's, and within 3.5%."], "doubts": ["Some of these results are doubtful; see the notes after them."], "thickness_at_the_crystal's_density_nm": 1.44, "r²SCAN+rVV10_phase": "Of the 96 bonds that its middle has as cut, it has broken 2, and it has made 0 new. As vectors they lie 0.23 Å from the crystal's, and have 99% of the differences between their lengths. The coordination there is 6.6. So it keeps its phase. It is only metastable, as another film that was found lies 0.94 eV a cell (59 meV per cation) lower in r²SCAN+rVV10, at the same lattice. Of the 96 bonds that that one's middle has as cut, it has broken 12, and it has made 0 new. As vectors they lie 0.52 Å from the crystal's, and have 121% of the differences between their lengths. The coordination there is 6.8. So it has left its phase, as it was cut. Of the compound's crystals that we calculated, each turned and strained to fit, the nearest to its middle is polar orthorhombic (Pca2₁), with the atoms a root-mean-square 0.07 Å off, and the next is rhombohedral (R3), at 0.29 Å.", "energies": {"about": "The film's energy over that of its crystal and the gases, for the area of its two faces, so it's their mean. The cell takes up 2 HF, as free molecules at 0 K.", "surface_energy_J_per_m2": {"r²SCAN+rVV10": 0.677, "r²SCAN": 0.432, "PBEsol": 0.411, "LDA": 0.568, "one-shot HSE06": 0.328, "HSE06": 0.325, "spread_as_percent_of_the_main_value": 52}, "the_compound's_usual_phase": "monoclinic (P2₁/c)", "the_film's_energy_over_that_phase's_crystal_and_the_gases_meV_per_cation": {"r²SCAN+rVV10": 319.7, "r²SCAN": 270.0, "PBEsol": 251.4, "LDA": 275.7, "one-shot HSE06": 248.6, "HSE06": 247.0}, "its_own_crystal's_part_of_that_meV_per_cation": {"r²SCAN+rVV10": 127.8, "r²SCAN": 147.5, "PBEsol": 134.8, "LDA": 114.6, "one-shot HSE06": 155.5, "HSE06": 154.7}, "coverage": "2.75 × (HF taken up) per nm²", "energy_of_the_change_from_the_bare_film_eV": {"for": "each (HF taken up)", "r²SCAN+rVV10": -3.202, "r²SCAN": -3.183, "PBEsol": -2.934, "LDA": -3.052, "one-shot HSE06": -3.098, "HSE06": -3.091, "methods_agree_on_the_sign": "yes"}}, "r²SCAN+rVV10_stress": {"about": "The film's stress beyond its crystal's, as the mean of its two faces. It's positive where a face would shrink, and x is along the cell's first axis.", "surface_stress_N_per_m": {"xx": -2.21, "yy": 3.12, "xy": 0.77}}, "levels_eV": {"the_top's_vacuum_over_the_bottom's": {"r²SCAN+rVV10": 0.01, "r²SCAN": 0.01, "PBEsol": 0.01, "LDA": 0.01, "HSE06": 0.01}, "about_the_edges": "Against the vacuum beside each face. The film's own edges are its last filled and first empty levels, wherever in the film they lie. The crystal's edges are those of the bulk, placed by the mean potential at the middle layers' cations, so they leave out surface states and confinement.", "the_film's_own_edges": {"r²SCAN+rVV10": {"top": {"ionisation_energy": 8.32, "electron_affinity": 3.45}, "bottom": {"ionisation_energy": 8.31, "electron_affinity": 3.44}, "gap": 4.88}, "one-shot HSE06": {"top": {"ionisation_energy": 9.08, "electron_affinity": 2.93}, "bottom": {"ionisation_energy": 9.07, "electron_affinity": 2.92}, "gap": 6.15}, "HSE06": {"top": {"ionisation_energy": 9.14, "electron_affinity": 3.12}, "bottom": {"ionisation_energy": 9.13, "electron_affinity": 3.11}, "gap": 6.02}}, "the_crystal's_edges": {"r²SCAN+rVV10": {"top": {"ionisation_energy": 8.73, "electron_affinity": 3.56}, "bottom": {"ionisation_energy": 8.72, "electron_affinity": 3.55}, "gap": 5.17}, "one-shot HSE06": {"top": {"ionisation_energy": 9.45, "electron_affinity": 3.1}, "bottom": {"ionisation_energy": 9.44, "electron_affinity": 3.09}, "gap": 6.35}, "HSE06": {"top": {"ionisation_energy": 9.55, "electron_affinity": 3.3}, "bottom": {"ionisation_energy": 9.54, "electron_affinity": 3.29}, "gap": 6.25}}, "change_in_the_crystal's_ionisation_energy_from_the_bare_film_as_the_faces'_mean": {"r²SCAN+rVV10": 2.47, "one-shot HSE06": 2.47, "HSE06": 2.63, "methods_agree_on_the_sign": "yes"}}, "r²SCAN+rVV10_structure": {"about": "Coordinations are Hoppe's effective ones, with their weighted bond lengths. An anion's charge is Bader's, with its hydrogens'. A face's anions are those down to 1.2 Å under its outer layer of cations.", "space_group_within_0.05_A": "P-1", "its_cut_leaves_two_like_faces": true, "the_crystal": {"coordination": 6.8, "bond_A": 2.143, "bader_charge_e": 2.67, "anions": ["8 O on 4 cations at 2.21 Å, -1.34 e"]}, "layers_of_cations_from_the_top": {"coordination": [5.6, 6.1, 6.9, 6.3, 6.3, 6.9, 6.1, 5.6], "bond_A": [2.066, 2.1, 2.154, 2.122, 2.122, 2.155, 2.1, 2.066], "bader_charge_e": [2.65, 2.64, 2.68, 2.66, 2.66, 2.68, 2.64, 2.65]}, "spacings_between_them_A": [1.645, 1.882, 1.803, 1.821, 1.802, 1.882, 1.644], "their_changes_from_the_crystal's_percent": [-8.7, 4.4, 0.0, 1.0, 0.0, 4.4, -8.8], "each_face's_anions_and_any_foreign_ones_inside": {"top": ["1 F on 1 cation at 1.93 Å, -0.71 e", "3 O on 3 cations at 2.08 Å, -1.30 e", "1 OH on 1 cation at 1.92 Å, -0.60 e"], "bottom": ["1 F on 1 cation at 1.93 Å, -0.71 e", "3 O on 3 cations at 2.08 Å, -1.30 e", "1 OH on 1 cation at 1.92 Å, -0.60 e"]}, "cell_A": [[5.042, 0.0, 0.0], [0.0, 7.212, 0.0], [0.0, 0.0, 30.4]], "fractional_positions": {"H": "0.8514 0.1328 0.7703; 0.6495 0.7483 0.2297", "F": "0.9182 0.8758 0.7642; 0.5820 0.0049 0.2357", "O": "0.8519 0.2479 0.7541; 0.2807 0.5836 0.7139; 0.8023 0.5757 0.7016; 0.2308 0.0743 0.6993; 0.7496 0.8779 0.6608; 0.7745 0.2863 0.6509; 0.2804 0.3584 0.6452; 0.2553 0.7973 0.6424; 0.7066 0.6020 0.5974; 0.1964 0.0860 0.5956; 0.7045 0.0446 0.5844; 0.1798 0.5612 0.5764; 0.7166 0.3410 0.5374; 0.2396 0.8501 0.5352; 0.2239 0.2884 0.5251; 0.7434 0.7913 0.5246; 0.7554 0.0895 0.4751; 0.2749 0.5923 0.4746; 0.2592 0.0307 0.4645; 0.7821 0.5397 0.4624; 0.3189 0.3196 0.4233; 0.7942 0.8361 0.4154; 0.3023 0.7947 0.4041; 0.7921 0.2790 0.4024; 0.2431 0.0834 0.3574; 0.2183 0.5225 0.3545; 0.7241 0.5945 0.3489; 0.7486 0.0030 0.3391; 0.2677 0.8065 0.3005; 0.6963 0.3051 0.2982; 0.2180 0.2973 0.2858; 0.6484 0.6332 0.2458", "Hf": "0.0393 0.8117 0.7060; 0.0402 0.3460 0.7043; 0.5205 0.5843 0.6570; 0.4701 0.0802 0.6451; 0.9782 0.3235 0.5895; 0.9850 0.8240 0.5887; 0.4808 0.5708 0.5328; 0.4932 0.0740 0.5268; 0.0057 0.8068 0.4729; 0.0181 0.3100 0.4669; 0.5138 0.0568 0.4110; 0.5206 0.5573 0.4103; 0.0286 0.8006 0.3547; 0.9781 0.2966 0.3428; 0.4585 0.5349 0.2955; 0.4593 0.0691 0.2938"}}, "notes_on_the_results": {"doubts": ["Any faces with which it leaves its phase are passed over, so its faces needn't be those that it has at other thicknesses.", "The bare film that its change counts from is only metastable, 0.30 J/m² over one that has left the phase, in r²SCAN+rVV10.", "No barrier towards the lower film was calculated, so this one may only rest on a shoulder on the way there."]}, "run_times": ["a crystal's r²SCAN+rVV10 relaxation in VASP, with steps from PET-MAD, 6 runs (12 atoms): 264 to 519 s each on 8 vCPUs (AMD EPYC).", "a search of the faces with the learned potential PET-MAD, 5 runs (48 to 52 atoms): 199 to 522 s each on 16 vCPUs (AMD EPYC, Intel Xeon).", "a film's r²SCAN+rVV10 relaxation in VASP, with steps from PET-MAD, 16 runs (48 to 52 atoms): 359 to 2,192 s each on 16 vCPUs (AMD EPYC, Intel Xeon).", "relaxations with the learned potential PET-MAD, 5 runs (48 to 52 atoms): 46 to 169 s each on 8 vCPUs (AMD EPYC, Intel Xeon).", "a film's single points in VASP, in r²SCAN+rVV10, r²SCAN, PBEsol and the LDA, with Bader's charges by critic2, 2 runs (48 to 52 atoms): 530 to 860 s each on 16 vCPUs (AMD EPYC).", "a film's one-shot HSE06 single point in VASP, after one in r²SCAN+rVV10, 2 runs (48 to 52 atoms): 617 to 748 s each on 16 vCPUs (AMD EPYC, Intel Xeon).", "a film's HSE06 single point in VASP, after one in r²SCAN+rVV10, 2 runs (48 to 52 atoms): 4,036 to 4,043 s each on 32 vCPUs (AMD EPYC, Intel Xeon).", "a crystal's single points in VASP, in r²SCAN+rVV10, r²SCAN, PBEsol and the LDA, with Bader's charges by critic2, 2 runs (12 atoms): 172 to 288 s each on 8 vCPUs (AMD EPYC, Intel Xeon).", "a crystal's one-shot HSE06 single point in VASP, after one in r²SCAN+rVV10, 3 runs (12 atoms): 135 to 157 s each on 8 vCPUs (AMD EPYC).", "a crystal's HSE06 single point in VASP, after one in r²SCAN+rVV10, 3 runs (12 atoms): 583 to 984 s each on 32 vCPUs (AMD EPYC).", "a crystal's r²SCAN+rVV10 relaxation in VASP, with steps from PET-MAD, 3 runs (12 to 24 atoms): 415 to 482 s each on 16 vCPUs (AMD EPYC).", "a crystal's single points in VASP, in r²SCAN+rVV10, r²SCAN, PBEsol and the LDA, with Bader's charges by critic2 (12 atoms): 176 s on 16 vCPUs (AMD EPYC).", "a molecule's r²SCAN+rVV10 relaxation in VASP, and its single points in the other functionals (2 atoms): 496 s on 16 vCPUs (AMD EPYC)."]}